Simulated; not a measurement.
{"case": "H as an interstitial at the interface of Al₀.₂₅Ga₀.₇₅As on GaAs(001)", "method": "The results below are calculated by density functional theory, and not measured. Each follows the name of its functional. The learned potential PET-MAD relaxed 122 starting structures. From its lowest, the roomiest holes and displacements of the best, r²SCAN in our DFT code (PAW, 500 eV, Gaussian smearing of 0.1 eV) relaxed 26 to 0.02 eV/Å on a shifted 3×3 k-mesh, and gave the listed sites' values on 7×7. The cell keeps the clean superlattice's size. HSE06, also in our DFT code, ran on the whole cell at r²SCAN's structures. Its value is its difference from r²SCAN on 2×2, added to r²SCAN's. Taking that on 2×2 with another shift instead moves the energies and shifts that are given by up to 0.03 eV. Band edges are the bulk crystal's in the same functional, placed in the cell by the potential at its atoms. For the lower density, only each region's lowest site, and any undistorted rival of a distorted one, were relaxed again by r²SCAN in a wider cell, with spin where they had it and values on 4×4. The meshes leave a change of under about 0.03 eV between the densities unresolved. A site has spin only where a moment is given. Nothing has spin–orbit coupling.", "check_against_measurements": "Eight partition energies, of B, P and As between Si or Ge and SiGe and of Be and Zn at junctions on GaAs and InP, were compared with values worked out from measured concentrations, after scaling to the measured alloy where that differed. r²SCAN had the preferred side right in all eight and missed them by 0.05 eV (root mean square), and HSE06 by 0.07 eV, against 0.12 eV for guessing no preference. Arsenic was tested only against Ge, and the values on Si are means over two ordered alloys, of which that with 25% Ge gave P no preference. No measurement tested the segregation energies to the interface itself, the shifts, the offsets, any interstitial, any other dopant or host, or any other sort of junction.", "numerical_checks": "In 13 cases at such junctions, r²SCAN single points in VASP came within 0.02 eV of our DFT code's for one segregation energy each and any shift, and a finer k-mesh moved those by up to 0.02 eV. A longer search found no lower site for that energy. In eight more, with Li, Na, Cu, Br, Tl, Pb, Sc and Cd, r²SCAN in VASP came within 0.03 eV.", "limits": "This is one ordered interface at 0 K, with one dopant atom in each cell. It has no steps, dislocations, vacancies, clusters or second phases, which can dominate a real sample, and nothing tests whether so much of the dopant would dissolve.", "interface": "Calculated figures here are r²SCAN's, unless another method is named. The cell is a coherent (001) superlattice of 28 Å of GaAs and 28 Å of Al₀.₂₅Ga₀.₇₅As, in the zinc-blende structure, at r²SCAN's lattice constant of GaAs (a = 5.667 Å). The Al₀.₂₅Ga₀.₇₅As has under 0.1% of strain. The Al₀.₂₅Ga₀.₇₅As is an ordered stand-in for the random alloy, in which every As has one Al and three Ga neighbours. Its cation planes are alternately half Al and pure Ga, and the boundary is taken at the plane of Ga before the first with Al. The atoms and the period were relaxed in r²SCAN from the ideal lattice's sites. No intermixed or stepped interface was tried, and there are no dislocations.", "definitions": "The segregation energy is that of the cell with H on the lowest site found at the interface, less that with it on the lowest found in one side's interior, both as an interstitial. It is negative where the dopant prefers the interface, which reaches from about 3.5 Å under the boundary to 3.5 Å over it. The boundary is the height at which GaAs, below, meets Al₀.₂₅Ga₀.₇₅As. The energies in sites count from that lowest site at the interface. Every cell is neutral and has one dopant, so in an interior too the dopants form a sheet. Its carriers can pass to the other side, 1 to 2 nm away, so that reference isn't a bulk crystal's at a set Fermi level. The shift is the rise that the dopant gives to the bands of Al₀.₂₅Ga₀.₇₅As against those of GaAs, from the electrostatic potential at each side's deep atoms, followed along its slope to the boundary. Only one of the cell's two interfaces is doped. An offset is the edge of Al₀.₂₅Ga₀.₇₅As less that of GaAs. It wasn't tried in place of As, Ga or Al, where it may lie lower.", "dopant_density_in_1e14_per_cm2": 1.56, "segregation_energy_eV": {"from the interior of GaAs": {"r2SCAN": -0.05, "HSE06": -0.05}, "from the interior of Al₀.₂₅Ga₀.₇₅As": {"r2SCAN": 0.0, "HSE06": 0.0}}, "band_offset_shift_eV": {"r2SCAN": null, "HSE06": null}, "lowest_site_at_the_interface": {"relaxed_in": "r2SCAN", "place": "the interface", "sort": "as an interstitial", "height_over_the_boundary_A": 3.6, "neighbours": "1 Ga at 1.67 Å and 1 As at 1.69 Å"}, "partition_energy_eV": {"inside Al₀.₂₅Ga₀.₇₅As less inside GaAs": {"r2SCAN": -0.05, "HSE06": -0.05}}, "band_offsets_eV": {"r2SCAN": {"clean": {"valence": -0.13, "conduction": 0.21}}, "HSE06": {"clean": {"valence": -0.13, "conduction": 0.19}}}, "at_a_lower_density_in_r2SCAN": {"dopant_density_in_1e14_per_cm2": 0.78, "segregation_energy_eV": {"from the interior of GaAs": -0.03, "from the interior of Al₀.₂₅Ga₀.₇₅As": 0.0}, "band_offset_shift_eV": null, "neighbours_at_the_interface": "1 As at 1.68 Å and 1 Ga at 1.68 Å"}, "sites": [{"relaxed_in": "r2SCAN", "place": "the interior of GaAs", "sort": "as an interstitial", "height_over_the_boundary_A": -14.9, "neighbours": "1 Ga at 1.67 Å and 1 As at 1.69 Å", "counts_as_the_interface": false, "energy_eV": {"r2SCAN": 0.05, "HSE06": 0.05}}, {"relaxed_in": "r2SCAN", "place": "the interior of GaAs", "sort": "as an interstitial", "height_over_the_boundary_A": -13.9, "neighbours": "1 As at 1.62 Å", "moment_muB": {"r2SCAN": 1.0}, "counts_as_the_interface": false, "energy_eV": {"r2SCAN": 0.08}}, {"relaxed_in": "r2SCAN", "place": "the interface", "sort": "as an interstitial", "height_over_the_boundary_A": -2.1, "neighbours": "1 Ga at 1.67 Å and 1 As at 1.69 Å", "counts_as_the_interface": true, "energy_eV": {"r2SCAN": 0.04}, "band_offset_shift_eV": {"r2SCAN": null}}, {"relaxed_in": "r2SCAN", "place": "the interface", "sort": "as an interstitial", "height_over_the_boundary_A": -0.8, "neighbours": "1 Ga at 1.67 Å and 1 As at 1.69 Å", "counts_as_the_interface": true, "energy_eV": {"r2SCAN": 0.03}, "band_offset_shift_eV": {"r2SCAN": null}}, {"relaxed_in": "r2SCAN", "place": "the interface", "sort": "as an interstitial", "height_over_the_boundary_A": 0.7, "neighbours": "1 Ga at 1.67 Å and 1 As at 1.69 Å", "counts_as_the_interface": true, "energy_eV": {"r2SCAN": 0.02, "HSE06": 0.03}, "band_offset_shift_eV": {"r2SCAN": null, "HSE06": null}}, {"relaxed_in": "r2SCAN", "place": "the interface", "sort": "as an interstitial", "height_over_the_boundary_A": 3.6, "neighbours": "1 Ga at 1.67 Å and 1 As at 1.69 Å", "counts_as_the_interface": true, "energy_eV": {"r2SCAN": 0.0, "HSE06": 0.0}, "band_offset_shift_eV": {"r2SCAN": null, "HSE06": null}}, {"relaxed_in": "r2SCAN", "place": "the interior of Al₀.₂₅Ga₀.₇₅As", "sort": "as an interstitial", "height_over_the_boundary_A": 12.1, "neighbours": "1 Ga at 1.67 Å and 1 As at 1.68 Å", "counts_as_the_interface": false, "energy_eV": {"r2SCAN": 0.01}}, {"relaxed_in": "r2SCAN", "place": "the interior of Al₀.₂₅Ga₀.₇₅As", "sort": "as an interstitial", "height_over_the_boundary_A": 13.4, "neighbours": "1 Ga at 1.67 Å and 1 As at 1.69 Å", "counts_as_the_interface": false, "energy_eV": {"r2SCAN": 0.0, "HSE06": 0.0}}], "change_in_an_electrons_potential_energy": {"about": "In r²SCAN, with the dopant on that lowest site: the median over the other atoms in slices of 4 Å, against the deep atoms of GaAs.", "height_over_the_boundary_A": [-26, -22, -18, -14, -10, -6, -1, 2, 6, 10, 14, 18, 22, 26, 28], "eV": [0.01, 0.01, 0.01, 0.0, -0.01, -0.02, -0.05, -0.08, -0.09, -0.02, -0.01, 0.0, 0.01, 0.01, 0.01]}, "why_null": ["For r²SCAN's shift, HSE06's shift, the lower density's shift and a shift in sites: the doped cell has a partly filled band or bent bands, so that the shift depends on where it's read."], "structures": {"about": "Cartesian positions in Å, both relaxed in r²SCAN. The doped one has the lowest site at the interface, and began from PET-MAD's relaxed structure. Atoms count from 1.", "cell": [[8.0147, 0.0, 0.0], [0.0, 8.0147, 0.0], [0.0, 0.0, 56.6979]], "boundary_z": 27.62, "clean": ["As 4.007 2.005 0.701", "As -0.001 6.013 0.701", "As 4.007 6.010 0.701", "As -0.001 2.002 0.701", "Ga -0.001 0.000 2.118", "Ga 4.007 4.007 2.118", "Ga 4.007 0.000 2.116", "Ga 0.000 4.007 2.116", "As 2.004 0.000 3.534", "As 6.011 4.007 3.534", "As 6.010 0.000 3.534", "As 2.003 4.007 3.534", "Ga 2.004 2.003 4.951", "Ga 6.011 6.011 4.951", "Ga 2.004 6.011 4.951", "Ga 6.011 2.004 4.951", "As 4.008 2.003 6.367", "As 0.000 6.011 6.368", "As 4.007 6.010 6.368", "As 0.000 2.003 6.367", "Ga 0.000 0.000 7.784", "Ga 4.007 4.007 7.784", "Ga 4.007 0.000 7.784", "Ga 0.000 4.007 7.784", "As 2.004 0.000 9.201", "As 6.011 4.007 9.201", "As 6.011 0.000 9.201", "As 2.004 4.007 9.201", "Ga 2.004 2.003 10.618", "Ga 6.011 6.011 10.618", "Ga 2.003 6.011 10.618", "Ga 6.011 2.004 10.618", "As 4.007 2.004 12.035", "As 0.000 6.011 12.035", "As 4.007 6.011 12.035", "As 0.000 2.004 12.034", "Ga -0.001 0.000 13.451", "Ga 4.007 4.008 13.451", "Ga 4.007 0.000 13.452", "Ga -0.001 4.007 13.451", "As 2.003 0.001 14.868", "As 6.010 4.008 14.868", "As 6.010 0.001 14.868", "As 2.003 4.008 14.868", "Ga 2.003 2.004 16.284", "Ga 6.010 6.012 16.285", "Ga 2.003 6.012 16.285", "Ga 6.010 2.005 16.284", "As 4.006 2.004 17.701", "As -0.001 6.012 17.701", "As 4.006 6.012 17.701", "As -0.001 2.005 17.701", "Ga -0.001 0.001 19.118", "Ga 4.006 4.008 19.118", "Ga 4.006 0.001 19.119", "Ga -0.001 4.008 19.118", "As 2.002 0.001 20.535", "As 6.009 4.008 20.535", "As 6.009 0.001 20.535", "As 2.002 4.008 20.535", "Ga 2.002 2.004 21.952", "Ga 6.009 6.011 21.952", "Ga 2.002 6.012 21.952", "Ga 6.010 2.004 21.952", "As 4.006 2.004 23.368", "As -0.002 6.011 23.368", "As 4.005 6.012 23.368", "As -0.002 2.005 23.368", "Ga -0.001 0.001 24.784", "Ga 4.006 4.008 24.784", "Ga 4.006 0.000 24.786", "Ga -0.001 4.008 24.786", "As 2.001 0.000 26.201", "As 6.008 4.007 26.201", "As 6.011 0.000 26.201", "As 2.004 4.007 26.201", "Ga 2.003 2.003 27.618", "Ga 6.010 6.011 27.618", "Ga 2.003 6.011 27.618", "Ga 6.010 2.003 27.618", "As 4.007 2.003 29.037", "As 0.000 6.011 29.037", "As 4.007 6.011 29.037", "As -0.001 2.003 29.037", "Al 0.000 0.000 30.454", "Al 4.008 4.007 30.453", "Ga 4.007 0.000 30.456", "Ga -0.001 4.007 30.456", "As 2.001 -0.001 31.872", "As 6.009 4.006 31.872", "As 6.013 -0.001 31.872", "As 2.006 4.006 31.872", "Ga 2.004 2.003 33.291", "Ga 6.011 6.010 33.291", "Ga 2.004 6.010 33.291", "Ga 6.011 2.003 33.291", "As 4.008 2.004 34.710", "As 0.000 6.012 34.710", "As 4.008 6.009 34.710", "As 0.000 2.002 34.710", "Al 0.000 0.000 36.127", "Al 4.007 4.007 36.127", "Ga 4.007 0.000 36.127", "Ga 0.000 4.007 36.127", "As 2.003 0.000 37.544", "As 6.010 4.007 37.545", "As 6.013 0.000 37.544", "As 2.006 4.007 37.544", "Ga 2.004 2.004 38.964", "Ga 6.011 6.011 38.964", "Ga 2.004 6.011 38.964", "Ga 6.011 2.003 38.964", "As 4.008 2.005 40.383", "As 0.000 6.013 40.383", "As 4.008 6.010 40.383", "As 0.000 2.002 40.383", "Al 0.000 0.000 41.800", "Al 4.007 4.008 41.800", "Ga 4.007 0.000 41.800", "Ga -0.001 4.007 41.800", "As 2.002 0.001 43.217", "As 6.009 4.008 43.217", "As 6.012 0.001 43.217", "As 2.005 4.008 43.217", "Ga 2.003 2.004 44.636", "Ga 6.010 6.011 44.637", "Ga 2.003 6.012 44.636", "Ga 6.010 2.004 44.636", "As 4.006 2.006 46.056", "As -0.001 6.013 46.056", "As 4.006 6.010 46.055", "As -0.001 2.003 46.055", "Al -0.001 0.000 47.473", "Al 4.006 4.008 47.473", "Ga 4.006 0.001 47.472", "Ga -0.001 4.008 47.472", "As 2.001 0.001 48.890", "As 6.008 4.008 48.890", "As 6.011 0.001 48.890", "As 2.003 4.008 48.890", "Ga 2.002 2.005 50.309", "Ga 6.010 6.012 50.309", "Ga 2.002 6.012 50.309", "Ga 6.010 2.004 50.309", "As 4.006 2.007 51.728", "As -0.001 6.014 51.728", "As 4.006 6.010 51.728", "As -0.001 2.002 51.728", "Al -0.001 0.001 53.147", "Al 4.006 4.008 53.147", "Ga 4.006 0.001 53.144", "Ga -0.001 4.008 53.144", "As 2.003 0.000 54.563", "As 6.010 4.008 54.563", "As 6.010 0.001 54.563", "As 2.003 4.007 54.563", "Ga 2.003 2.004 55.982", "Ga 6.010 6.011 55.982", "Ga 2.003 6.011 55.982", "Ga 6.011 2.004 55.982"], "doped": ["As 4.014 2.007 0.705", "As 0.007 6.014 0.705", "As 4.014 6.011 0.705", "As 0.007 2.004 0.705", "Ga 0.001 0.001 2.119", "Ga 4.008 4.009 2.119", "Ga 4.008 0.001 2.117", "Ga 0.001 4.009 2.117", "As 2.003 0.001 3.532", "As 6.010 4.009 3.532", "As 6.009 0.001 3.532", "As 2.002 4.009 3.532", "Ga 1.996 2.005 4.945", "Ga 6.004 6.012 4.945", "Ga 1.996 6.012 4.945", "Ga 6.004 2.005 4.945", "As 3.998 2.005 6.358", "As -0.009 6.012 6.358", "As 3.998 6.012 6.358", "As -0.009 2.005 6.358", "Ga -0.015 0.001 7.772", "Ga 3.992 4.009 7.772", "Ga 3.992 0.001 7.771", "Ga -0.015 4.009 7.772", "As 1.987 0.001 9.185", "As 5.994 4.008 9.185", "As 5.994 0.001 9.185", "As 1.986 4.008 9.186", "Ga 1.980 2.005 10.599", "Ga 5.987 6.012 10.598", "Ga 1.980 6.012 10.599", "Ga 5.987 2.004 10.598", "As 3.982 2.004 12.012", "As -0.026 6.013 12.012", "As 3.982 6.012 12.012", "As -0.026 2.004 12.012", "Ga -0.032 0.001 13.426", "Ga 3.976 4.008 13.425", "Ga 3.976 0.001 13.427", "Ga -0.032 4.008 13.424", "As 1.970 0.001 14.840", "As 5.978 4.008 14.839", "As 5.978 0.001 14.841", "As 1.969 4.008 14.836", "Ga 1.963 2.006 16.251", "Ga 5.972 6.011 16.253", "Ga 1.963 6.010 16.251", "Ga 5.972 2.005 16.253", "As 3.964 2.007 17.664", "As -0.041 6.011 17.668", "As 3.964 6.010 17.664", "As -0.041 2.006 17.668", "Ga -0.047 0.001 19.079", "Ga 3.960 4.008 19.081", "Ga 3.955 0.001 19.072", "Ga -0.047 4.008 19.084", "As 1.956 0.001 20.494", "As 5.960 4.008 20.496", "As 5.955 0.001 20.482", "As 1.957 4.008 20.499", "Ga 1.951 2.003 21.911", "Ga 5.950 6.020 21.901", "Ga 1.951 6.014 21.911", "Ga 5.950 1.997 21.901", "As 3.954 2.002 23.329", "As -0.064 6.022 23.311", "As 3.954 6.015 23.329", "As -0.064 1.996 23.311", "Ga -0.056 0.001 24.739", "Ga 3.950 4.009 24.739", "Ga 3.949 0.001 24.751", "Ga -0.084 4.009 24.701", "As 1.941 0.001 26.165", "As 5.956 4.009 26.156", "As 5.960 0.001 26.165", "As 1.911 4.009 26.104", "Ga 1.916 2.036 27.542", "Ga 5.955 6.011 27.577", "Ga 1.916 5.981 27.542", "Ga 5.955 2.006 27.577", "As 3.919 2.060 28.944", "As -0.056 6.009 29.014", "As 3.919 5.958 28.944", "As -0.056 2.009 29.014", "Al 0.071 0.002 30.424", "Al 3.975 4.009 30.441", "Ga 3.747 0.002 30.225", "Ga -0.022 4.009 30.446", "As 1.992 0.002 31.896", "As 5.998 4.009 31.874", "As 6.461 0.002 32.199", "As 1.992 4.009 31.869", "Ga 2.036 2.017 33.304", "Ga 6.096 5.941 33.401", "Ga 2.036 6.001 33.304", "Ga 6.096 2.077 33.400", "As 4.043 2.011 34.735", "As 0.083 5.977 34.794", "As 4.043 6.008 34.735", "As 0.083 2.042 34.794", "Al 0.050 0.002 36.159", "Al 4.065 4.009 36.169", "Ga 4.051 0.002 36.157", "Ga 0.112 4.009 36.242", "As 2.052 0.002 37.583", "As 6.071 4.009 37.586", "As 6.059 0.002 37.573", "As 2.106 4.009 37.638", "Ga 2.068 1.993 39.022", "Ga 6.060 6.015 39.000", "Ga 2.068 6.026 39.022", "Ga 6.060 2.004 39.000", "As 4.068 1.999 40.435", "As 0.049 6.018 40.419", "As 4.068 6.020 40.435", "As 0.049 2.001 40.419", "Al 0.046 0.002 41.838", "Al 4.055 4.009 41.839", "Ga 4.064 0.002 41.855", "Ga 0.045 4.009 41.832", "As 2.048 0.002 43.253", "As 6.056 4.009 43.253", "As 6.066 0.002 43.264", "As 2.048 4.009 43.249", "Ga 2.043 2.007 44.668", "Ga 6.054 6.010 44.673", "Ga 2.043 6.012 44.668", "Ga 6.054 2.008 44.673", "As 4.045 2.008 46.085", "As 0.040 6.013 46.089", "As 4.045 6.010 46.085", "As 0.040 2.006 46.089", "Al 0.033 0.002 47.500", "Al 4.039 4.009 47.500", "Ga 4.039 0.002 47.498", "Ga 0.034 4.009 47.503", "As 2.033 0.002 48.914", "As 6.040 4.009 48.914", "As 6.042 0.002 48.913", "As 2.037 4.009 48.916", "Ga 2.029 2.005 50.330", "Ga 6.035 6.013 50.329", "Ga 2.029 6.013 50.330", "Ga 6.035 2.005 50.329", "As 4.030 2.007 51.747", "As 0.022 6.015 51.746", "As 4.030 6.011 51.747", "As 0.022 2.003 51.746", "Al 0.016 0.002 53.161", "Al 4.024 4.009 53.161", "Ga 4.024 0.002 53.159", "Ga 0.016 4.009 53.158", "As 2.018 0.002 54.574", "As 6.026 4.009 54.574", "As 6.026 0.002 54.574", "As 2.018 4.009 54.574", "Ga 2.012 2.005 55.990", "Ga 6.019 6.012 55.990", "Ga 2.012 6.013 55.990", "Ga 6.019 2.005 55.990", "H 5.081 0.002 31.226"]}, "run_times": ["r²SCAN relaxation in our DFT code, 21 runs (160 to 161 atoms): 256 to 994 s each on 16 vCPUs (AMD EPYC).", "search of the dopant's sites with the learned potential PET-MAD (160 atoms): 227 s on 16 vCPUs (Intel Xeon).", "r²SCAN relaxation in our DFT code, 10 runs (161 to 321 atoms): 217 to 1,192 s each on 32 vCPUs (AMD EPYC).", "r²SCAN single point in our DFT code, 15 runs (160 to 161 atoms): 393 to 900 s each on 32 vCPUs (AMD EPYC).", "r²SCAN single point in our DFT code, 5 runs (161 to 321 atoms): 337 to 1,143 s each on 60 vCPUs (AMD EPYC, Intel Xeon).", "HSE06 single point in our DFT code, 10 runs (160 to 161 atoms): 171 to 255 s each on 32 vCPUs (AMD EPYC).", "r²SCAN single point in our DFT code, 10 runs (160 to 161 atoms): 90 to 141 s each on 16 vCPUs (AMD EPYC).", "r²SCAN band edges of a bulk crystal in our DFT code, 4 runs (2 to 8 atoms): 2 to 15 s each on 16 vCPUs (AMD EPYC).", "HSE06 band edges of a bulk crystal in our DFT code, 2 runs (2 to 8 atoms): 8 to 34 s each on 16 vCPUs (AMD EPYC)."]}